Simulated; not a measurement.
{"formula": "Ag6InSb", "space_group": "P-6m2", "property": "plasma frequency and Fermi velocity", "method": {"name": "r²SCAN", "program": "The DFT code and BoltzTraP2 26.3.1", "known_error": "In our tests on 28 metals, its plasma frequencies missed the measured ones by 13% in the median and were mostly too high, most of all in the magnets Fe and FeSn, at 1.7 and 2.6 times the measured."}, "notes": ["BoltzTraP2 interpolated the bands from 270 irreducible k-points. The sums over the Fermi surface are at 300 K, without spin–orbit coupling. The plasma frequency is Drude's, unscreened. All electrons are taken to have one mean free path λ, which isn't calculated. Correlations that make electrons heavier are left out."], "structure": {"cell": {"a": 6.055, "c": 4.774}, "sites": [["Ag", "3j", 0.506, 0.494, 0], ["Ag", "3k", 0.8322, 0.1678, 0.5], ["In", "1a", 0, 0, 0], ["Sb", "1d", "1/3", "2/3", 0.5]], "relaxed_in": "r²SCAN", "starting_structure": "a calculated one from the Alexandria database"}, "values": {"plasma_frequency_eV": 5.53, "rms_fermi_velocity_1e5_m_per_s": 9.59, "resistivity_times_mean_free_path_1e-16_ohm_m2": 15.9, "lowest_plasma_frequency_eV": 5.38, "highest_plasma_frequency_eV": 5.84, "resistivity_times_mean_free_path_along_best_axis_1e-16_ohm_m2": 14.1, "resistivity_times_mean_free_path_along_worst_axis_1e-16_ohm_m2": 17.0}, "ground_state": {"method": "r²SCAN", "program": "dft", "energy_above_hull_meV_per_atom": 67, "magnetic_order": "none"}, "notes_on_the_results": {"notes": ["The plasma frequency is 5.38 eV in the ab plane and 5.84 along c, with a root mean square of 5.53. On their own k-mesh, these sums have 0.24 states per eV and atom at the Fermi level.", "The resistivity times λ is 17.0 × 10⁻¹⁶ Ω m² in the ab plane and 14.1 along c, with a harmonic mean of 15.9."]}, "run_times": {"this_property": ["r²SCAN single point with band energies, 2 runs (8 atoms, 392 k-points): 23 s (bands at 60 k-points) and 32 s (bands at 128 k-points) on 4 vCPUs (AMD EPYC).", "r²SCAN single point with band energies, 3 runs (8 atoms, 392 k-points): from 19 s (bands at 270 k-points) to 21 s (bands at 320 k-points) on 16 vCPUs (AMD EPYC), summing to 60 s.", "BoltzTraP2, band interpolation and Boltzmann transport, 3 runs (8 atoms, 5 bands): from 7 s (128 irreducible k-points) to 10 s (270 irreducible k-points) on 4 vCPUs (AMD EPYC), summing to 26 s.", "Together these used 21 vCPU-minutes."]}}